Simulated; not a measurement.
{"material": "amorphous Co₅₆P₁₉Ge₁₄Zr₁₁", "nominal_atomic_percent": {"Co": 56.0, "Ge": 14.0, "P": 19.0, "Zr": 11.0}, "how_its_cells_were_made": "The learned potential PET-OMat-S 1.0 cooled 4 melts of about 100 atoms (starting temperature 1900 to 2100 K) at 21 to 23 K/ps, with its pressure corrected to DFT's, to 45% of their starting temperature, and then to 300 K in a few ps. VASP, in r²SCAN at one k-point, with collinear spin from a ferromagnetic start, then relaxed each glass's atoms and volume at 0 K. So fast a quench leaves more disorder than a real glass has, and the composition may really crystallise or unmix.", "cell": "Number 2 of 4. One cell's values scatter about the glass's.", "atoms_in_the_cell": {"Co": 57, "Ge": 14, "P": 19, "Zr": 11}, "structure": {"method": "A learned potential's quench, relaxed in r²SCAN by VASP.", "cubic_cell_side_angstrom": 10.803, "positions_angstrom": {"Co": [[7.52, 4.23, 3.68], [10.02, 0.83, 4.56], [0.74, 9.79, 5.36], [3.42, 10.09, 0.16], [10.25, 5.19, 7.38], [9.24, 8.91, 4.73], [6.56, 4.44, 1.24], [0.06, 7.42, 5.92], [1.35, 3.47, 4.27], [9.39, 7.32, 8.58], [4.04, 5.68, 9.31], [2.51, 4.98, 0.5], [4.4, 8.47, 5.95], [6.66, 3.45, 6.87], [2.09, 2.18, 8.49], [3.95, 9.23, 8.7], [10.22, 5.68, 0.58], [6.35, 6.4, 2.39], [5.99, 2.22, 10.69], [10.04, 7.59, 2.45], [8.85, 3.29, 8.62], [1.67, 6.12, 4.27], [4.56, 3.1, 8.38], [7.42, 10.58, 7.77], [2.71, 2.78, 2.39], [7.75, 5.59, 7.51], [8.46, 0.72, 9.98], [3.45, 1.84, 4.57], [5.86, 10.66, 9.79], [7.82, 6.72, 10.78], [3.74, 6.27, 5.6], [3.42, 7.54, 10.79], [1.55, 8.45, 3.16], [10.07, 3.25, 5.58], [5.45, 1.28, 6.29], [1.23, 8.67, 7.69], [10.18, 4.4, 3.16], [0.43, 3.98, 9.61], [5.28, 8.68, 3.45], [4.53, 3.73, 5.7], [0.35, 1.94, 2.56], [9.42, 1.33, 7.16], [10.49, 9.43, 9.66], [1.15, 1.74, 6.11], [8.58, 9.34, 1.0], [7.94, 2.12, 5.17], [1.11, 8.8, 0.85], [6.94, 2.32, 2.37], [9.66, 9.4, 7.24], [1.95, 0.13, 2.05], [5.04, 3.95, 3.2], [3.07, 10.0, 4.15], [9.04, 0.84, 1.81], [10.59, 1.59, 9.52], [8.85, 6.31, 4.43], [1.9, 1.92, 0.27], [6.73, 9.21, 5.7]], "Ge": [[7.69, 8.15, 3.05], [3.2, 7.21, 7.72], [5.17, 5.27, 7.29], [8.52, 5.63, 2.1], [8.35, 7.56, 6.46], [0.1, 0.28, 0.54], [10.4, 9.89, 2.88], [0.75, 3.79, 1.3], [8.08, 9.15, 9.5], [0.54, 0.14, 7.9], [4.36, 3.57, 0.94], [6.9, 1.87, 8.5], [3.9, 1.25, 9.85], [1.25, 6.47, 1.86]], "P": [[1.53, 0.85, 4.09], [3.4, 9.09, 2.09], [2.65, 4.06, 9.41], [2.24, 8.07, 5.21], [5.43, 10.08, 7.4], [9.12, 2.46, 3.3], [0.03, 2.95, 7.68], [3.38, 2.26, 6.74], [5.05, 10.48, 4.75], [7.05, 0.56, 0.93], [3.22, 4.56, 4.21], [10.72, 5.32, 5.13], [8.22, 4.41, 5.76], [9.2, 5.28, 9.42], [5.49, 6.44, 0.13], [9.96, 7.83, 0.22], [8.46, 10.68, 5.88], [5.92, 2.44, 4.42], [1.99, 9.02, 9.7]], "Zr": [[7.35, 10.78, 3.53], [3.88, 6.46, 2.46], [1.99, 4.61, 6.83], [2.95, 10.57, 6.69], [4.56, 0.87, 2.14], [8.88, 3.18, 0.54], [6.08, 7.67, 8.39], [6.55, 4.5, 9.52], [1.08, 6.56, 9.44], [6.22, 6.38, 4.96], [5.87, 8.87, 0.86]]}}, "density": {"method": "The volume that VASP's r²SCAN gave after the learned potential's quench.", "known_error": "Against 31 measured amorphous metals it was 3% high on average, and its root-mean-square error in a change was 9%.", "g_per_cm3": 7.86}}